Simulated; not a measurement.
{"formula": "Au4Sb", "space_group": "Imma", "property": "Mössbauer parameters", "of": {"nucleus": "121Sb"}, "method": {"name": "r²SCAN", "program": "dft", "known_error": "In our tests its isomer shifts missed 16 measured ones by 0.5 mm/s on average, and its quadrupole couplings missed 83 measured ones of various elements, three of them Sb's, by 10% in the median."}, "notes": ["The parameters are for atoms at rest. Velocities are for the γ ray of 37.13 keV. The coupling is eQVzz, for the ground level's tabulated quadrupole moment Q of −543 mb (Stone, IAEA, INDC(NDS)-0833, 2021).", "The isomer shift is against InSb, from the density at the nucleus by a straight line that is fitted to the measured shifts of 16 sites. In our tests that line put InSb itself at +0.47 mm/s, and not at zero. How well it ranks similar crystals hasn't been tested.", "Spin–orbit coupling is left out, which can move the gradients at and beside Au and Sb. In our tests it moved some heavy elements' by next to nothing, and Bi's in Bi₂Se₃ by over half.", "The remaining notes are on the crystal's structure and ground state.", "Another structure of this formula, one from Alexandria in space group I4/m, lies 27 meV per atom below the crystal."], "values": {"sites": {"Sb": {"isomer_shift_mm_per_s": -4.66, "quadrupole_coupling_mm_per_s": 2.98, "Vzz_1e21_V_per_m2": -6.79, "asymmetry": 0.23, "Vzz_axis": "along b (towards a neighbouring Au)"}}}, "structure": {"cell": {"a": 4.686, "b": 5.778, "c": 14.335}, "sites": [["Au", "4a", 0, 0, 0], ["Au", "4e", 0, 0.25, 0.3758], ["Au", "8h", 0, 0.0004, 0.8045], ["Sb", "4e", 0, 0.25, 0.5877]], "relaxed_in": "r²SCAN", "starting_structure": "a calculated one from the Alexandria database"}, "ground_state": {"method": "r²SCAN", "program": "dft", "energy_above_hull_meV_per_atom": 136, "magnetic_order": "none"}, "notes_on_the_results": {"notes": ["By Löwdin's projections, Sb's valence shell holds 1.92 s and 3.40 p electrons, of which the p orbital along the axis of Vzz holds 1.15 electrons, and the two across it 1.12 each on average. These counts move charge from anions to cations, so they compare only between sites with like neighbours, and to about 0.03 electron. In our tests an imbalance of under 0.2 electron followed the gradient poorly. In a few test crystals an s electron was worth about −19 mm/s of shift, and a p electron +1."]}, "run_times": {"this_property": ["r²SCAN single point with electric field gradients, 2 runs (10 atoms): 25 s (1,125 k-points) and 33 s (1,920 k-points) on 16 vCPUs (Intel Xeon).", "r²SCAN single point (10 atoms, 480 k-points): 85 s on 4 vCPUs (Intel Xeon).", "Together these used 21 vCPU-minutes."]}}